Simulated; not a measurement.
{"formula": "FePt12Sn3", "space_group": "P4/mmm", "property": "altermagnetism and spin splitting", "method": {"name": "r²SCAN", "program": "dft", "known_error": "Its classing of a given order agreed with a second analysis for all 137 antiferromagnets in our tests, so it is as sure as the calculated order and structure."}, "notes": ["These values belong to the calculated collinear order, which may well not be the real one, and another order would have others.", "In the calculated order, spins are opposed in half of the Fe–Fe pairs at 3.99 Å and in all at 5.64 Å. The real crystal's pattern can be another.", "The values leave out spin–orbit coupling.", "The remaining notes are on the crystal's structure and ground state.", "r²SCAN puts the magnetic metals Cr, Fe and Co too low in energy beside many of their compounds, so one that has been made can seem unstable, most of all where that element is among its competing phases.", "r²SCAN can give a metal moments that are too large, or that the real one lacks, and can choose the wrong order."], "caution": "The crystal's structure or ground state is in some doubt; see the notes after the results.", "structure": {"cell": {"a": 3.989, "c": 15.99}, "sites": [["Fe", "1a", 0, 0, 0], ["Pt", "1c", 0.5, 0.5, 0], ["Pt", "1d", 0.5, 0.5, 0.5], ["Pt", "2h", 0.5, 0.5, 0.2463], ["Pt", "4i", 0, 0.5, 0.1172], ["Pt", "4i", 0, 0.5, 0.3728], ["Sn", "1b", 0, 0, 0.5], ["Sn", "2g", 0, 0, 0.2437]], "relaxed_in": "r²SCAN", "starting_structure": "a calculated one from the Alexandria database"}, "values": {"is_altermagnet": false, "largest_spin_moment_within_a_sphere_μB": 3.69}, "ground_state": {"method": "r²SCAN", "program": "dft", "energy_above_hull_meV_per_atom": 6, "magnetic_order": "antiferromagnetic", "kind_of_order_is_decided_in_this_method": false}, "notes_on_the_results": {"notes": ["It isn't an altermagnet, since a translation takes one spin's atoms to the other's, which makes the two spins' bands the same at every k-point. None of the orders that were searched is one.", "The remaining notes are on the crystal's structure and ground state.", "The magnetic order is undecided, since the lowest states are too close to rank with confidence.", "A non-collinear magnetic order, of which none was calculated, is likely to be lower."]}}